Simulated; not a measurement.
{"formula": "AgCuHgSiSe4", "space_group": "I-4", "property": "surface energy and band edges", "of": {"face": "(1 0 1)", "terminations": ["half a plane of Hg, with Se at 0.89 Å beneath it as cut", "half a plane of Hg, with Se at 0.72 Å beneath it as cut"]}, "method": {"name": "r²SCAN on a slab, with HSE06 for the band edges that are marked so", "program": "dft", "known_error": "In our tests on ten faces, ionisation energies were on average 0.4 eV off in HSE06 and 0.8 in r²SCAN, and up to 1.1 and 1.7 too low (MgO), and seven faces' affinities 0.3 and 0.4 eV off on average, and up to 0.9 and 1.2; the surface energy is untested."}, "notes": ["The cut leaves half of one plane on each side, and a face that ends in a whole plane can have very different values.", "The cut breaks 5.4 Hg–Se (2.72 Å), 2.7 Ag–Se (2.63 Å) and 2.7 Cu–Se (2.41 Å) bonds per nm², for the two new faces together.", "The slab's two sides differ, so its energy and stress are their means, and any pair of numbers is in the order of the terminations.", "The slab is bare and stoichiometric. A learned potential (PET-OMat) chose its cut and starting positions, from which r²SCAN relaxed it, with its middle held. A reconstruction may have been missed.", "The values leave out spin–orbit coupling.", "The remaining notes are on the crystal's structure and ground state.", "r²SCAN puts Cu's and Ag's filled d levels too high, so such a compound's gap is typically 0.6 to 1.1 eV too narrow, and can close."], "caution": "Some of these results are doubtful; see the notes after them.", "values": {"mean_surface_energy_J_per_m2": 0.3, "ionisation_energy_eV": [5.07, 4.98], "electron_affinity_eV": [4.9, 4.81], "ionisation_energy_hse06_eV": [5.56, 5.46], "electron_affinity_hse06_eV": [4.71, 4.61], "mean_tensile_surface_stress_averaged_over_directions_N_per_m": -0.1, "outer_atoms_move_out_from_slab_middle_A": [{"Hg": -1.15}, {"Hg": -1.16}]}, "structure": {"cell": {"a": 5.864, "c": 11.209}, "sites": [["Ag", "2a", 0, 0, 0], ["Cu", "2b", 0, 0, 0.5], ["Hg", "2c", 0, 0.5, 0.25], ["Si", "2d", 0, 0.5, 0.75], ["Se", "8g", 0.2034, 0.2641, 0.6251]], "relaxed_in": "r²SCAN", "starting_structure": "a calculated one from the Open Quantum Materials Database", "slab": {"atoms": 64, "thickness_A": 20.8, "surface_cell": {"a": 6.97, "b": 10.83, "gamma": 100.9}}}, "ground_state": {"method": "r²SCAN", "program": "dft", "energy_above_hull_meV_per_atom": 8, "magnetic_order": "none"}, "notes_on_the_results": {"notes": ["Relaxing forms new Ag–Hg bonds of 2.94 Å.", "It moves Hg atoms by up to 1.3 Å, so the values are of a face that has rearranged, and may no longer end as it was cut.", "Another cut of this face, which the learned potential puts about as low or lower, wasn't calculated to the end or failed a check."]}, "run_times": {"this_property": ["The learned potential PET-OMat, first guess at the structure, which DFT may not use (8 atoms): 8 s on 4 vCPUs (AMD EPYC).", "The learned potential PET-OMat, screening and relaxations of candidate slabs, 3 runs (at most 128 atoms): from 75 s (1 face) to 8.7 min (14 faces) on 16 vCPUs (AMD EPYC), summing to 11 min.", "r²SCAN single point, 21 runs: from 20 s (32 atoms, 6 k-points, cell with vacuum) to 9.7 min (96 atoms, 30 k-points, cell with vacuum) on 16 vCPUs (AMD EPYC), summing to 43 min.", "r²SCAN single point, 4 runs: from 33 s (24 atoms, 9 k-points, cell with vacuum) to 97 s (16 atoms, 110 k-points) on 4 vCPUs (AMD EPYC), summing to 3.5 min.", "r²SCAN relaxation in a fixed cell, 6 runs (cell with vacuum): from 31 s (24 atoms, 16 k-points, 5 steps) to 3.8 min (64 atoms, 12 k-points, 7 steps) on 16 vCPUs (AMD EPYC), summing to 11 min.", "r²SCAN single point with band energies, 3 runs (cell with vacuum): from 89 s (32 atoms, 25 k-points, bands at 38 k-points) to 4.0 min (64 atoms, 15 k-points, bands at 17 k-points) on 16 vCPUs (AMD EPYC), summing to 8.1 min.", "r²SCAN single point with band energies, 2 runs (8 atoms, bands at 1 k-point): 12 s (75 k-points) and 17 s (5×5×5 k-mesh) on 4 vCPUs (AMD EPYC).", "HSE06 single point with band energies, 2 runs (8 atoms, 75 k-points): 36 s (bands at 2 k-points) and 36 s (bands at 3 k-points) on 16 vCPUs (AMD EPYC).", "HSE06 single point, 3 runs: from 44 s (8 atoms, 75 k-points) to 23 min (32 atoms, 6 k-points, cell with vacuum) on 16 vCPUs (AMD EPYC), summing to 31 min.", "HSE06 single point (48 atoms, 6 k-points, cell with vacuum): 34 min on 32 vCPUs (AMD EPYC).", "Together these used 47 vCPU-hours.", "These runs were for 5 cuts of its faces together."]}}